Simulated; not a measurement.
{"formula": "NiWO4", "space_group": "P2/c", "property": "relaxed structure and ground state", "method": {"name": "HSEsol", "program": "dft", "in_general": "The crystal is relaxed with density functional theory in a plane-wave PAW code, using HSEsol, a hybrid of PBEsol with a quarter of exact exchange at short range, with spin. DFT starts from a learned potential's guess (PET-MAD or PET-OMat) where that lies near the starting structure, and from the starting structure too where the guess goes far. A few collinear magnetic orders are tried wherever a moment survives, and the relaxation keeps the starting symmetry unless such an order lowers it. All this is at 0 K, for perfectly ordered crystals, without zero-point energy, spin–orbit coupling, a Hubbard U or long-range dispersion forces. Here r²SCAN relaxes each crystal first and searches its magnetic orders. HSEsol then relaxes it again on a coarser k-mesh, and its energy is corrected to the usual mesh by the change that r²SCAN shows between the two. In HSE06, where we tested it, that leaves an error of about 2 meV per atom in an insulator, and up to 20 in a metal. Where both functionals give a crystal no moments and a gap of over 0.15 eV, and r²SCAN shows that the coarser mesh displaces its structure, that is corrected in the same way.", "caveats": ["Elemental Ni's magnetic order and energy are in doubt, since its d orbitals have several states. In our tests in HSE06, a ferromagnet of lower symmetry lay 0.05 eV per atom below the cubic one that was compared.", "HSEsol keeps HSE06's screening length, which HSE06's authors chose partly by its agreement with 13 solids' measured band gaps, and this crystal may have been among them."]}, "notes": ["Elemental Ni's magnetic order and energy are in doubt, since its d orbitals have several states. In our tests in HSE06, a ferromagnet of lower symmetry lay 0.05 eV per atom below the cubic one that was compared."], "values": {"volume_Å3_per_atom": 10.37, "density_g_per_cm3": 8.18, "formation_energy_eV_per_atom": -1.997, "band_gap_eV": 3.91, "least_direct_gap_eV": 4.01, "magnetic_order": "antiferromagnetic", "net_spin_moment_μB_per_formula_unit": 0.0, "largest_atomic_spin_moment_μB": 1.7}, "structure": {"cell": {"a": 4.56, "b": 5.615, "c": 4.861, "beta": 89.86}, "sites": [["Ni", "2e", 0, 0.1576, 0.25], ["W", "2f", 0.5, 0.6801, 0.25], ["O", "4g", 0.2413, 0.1224, 0.5964], ["O", "4g", 0.2804, 0.392, 0.0692]], "relaxed_in": "HSEsol", "starting_structure": "a measured one from the Crystallography Open Database", "before_relaxation": {"space_group": "P2/c", "cell": {"a": 4.599, "b": 5.661, "c": 4.907, "beta": 90.03}, "sites": [["Ni", "2e", 0, 0.1616, 0.25], ["W", "2f", 0.5, 0.6786, 0.25], ["O", "4g", 0.2356, 0.1228, 0.6047], ["O", "4g", 0.2759, 0.3895, 0.0796]]}}, "measured": ["Measured at an unlisted temperature: a = 4.599 Å, b = 5.661 Å, c = 4.907 Å and β = 90.03° (Weitzel, Zeitschrift für Kristallographie 144, 238, 1976; COD 8103678). The relaxed volume is 2.6% smaller. In the measured cell, the relaxed fractional coordinates put every atom within 0.06 Å of its measured place."], "notes_on_the_results": {"notes": ["Relaxed NiWO₄: space group P2/c, 12 atoms in the primitive cell, 10.37 Å³ per atom, 8.18 g/cm³", "Neighbours: Ni has 6 O (2 at 2.02, 2 at 2.03 and 2 at 2.06 Å) [NiO₆ octahedron, angles 80 to 99°]. W has 6 O (2 at 1.78, 2 at 1.89 and 2 at 2.10 Å) [WO₆ octahedron, uneven bonds, angles 75 to 103°]. O1 has 1 W at 1.78 Å and 2 Ni at 2.02 and 2.06 Å. O2 has 2 W at 1.89 and 2.10 Å and 1 Ni at 2.03 Å. The shortest Ni–Ni distance is 3.01 Å, W–W 3.16 Å and Ni–W 3.45 Å.", "Formation energy: −1.997 eV per atom, from ferromagnetic fcc Ni (space group Fm-3m), bcc W (space group Im-3m) and O₂ molecules.", "Magnetism: antiferromagnetic, with no net moment. Spins are parallel out to 3.01 Å, and opposed in half of the Ni–Ni pairs at 4.55 Å and in none at 4.86 Å. The spins form alternating (100) layers, 4.6 Å apart. The moments within atomic spheres, whose radii are about 0.4 of each atom's shortest bond and so grow with it, are Ni ±1.70, O1 ±0.05 μB. r²SCAN searched the magnetic orders from 13 collinear starts, and its best with opposed spins was then relaxed in HSEsol, as were parallel spins. In HSEsol it lies 9.9 meV per Ni below them. In r²SCAN itself, the best order with opposed spins lies 16.1 meV per Ni below parallel spins.", "r²SCAN had relaxed the crystal to 10.60 Å³ per atom.", "Band gap (HSEsol): 3.91 eV, indirect. The least direct gap is 4.01 eV. That is in the zone of the magnetic cell, which is twice as large as the crystal's primitive cell and folds its bands. On this structure r²SCAN's gap is 2.21 eV, and its least direct gap is 2.33 eV."]}, "run_times": {"this_calculation": ["r²SCAN single point, 16 runs: from 4 s (12 atoms, 48 k-points, light settings) to 37 s (24 atoms, 24 k-points, spin-polarised) on 4 vCPUs (Intel Xeon), summing to 4.2 min.", "r²SCAN single point, 9 runs (spin-polarised): from 7 s (24 atoms, 24 k-points, light settings) to 1.8 min (12 atoms, 300 k-points) on 16 vCPUs, summing to 4.9 min.", "r²SCAN relaxation (12 atoms, 72 k-points, spin-polarised, 8 steps): 46 s on 16 vCPUs (Intel Xeon).", "HSEsol single point, 4 runs (spin-polarised): from 75 s to 3.1 min (both of those: 12 atoms, 48 k-points) on 16 vCPUs (Intel Xeon), summing to 10 min.", "PBEsol+U single point, 2 runs (spin-polarised): 5 s (12 atoms, 24 k-points) and 8 s (24 atoms, 12 k-points) on 4 vCPUs (Intel Xeon).", "HSEsol relaxation, 2 runs (spin-polarised, 5 steps): 7.6 min (12 atoms, 48 k-points) and 24 min (24 atoms, 24 k-points) on 16 vCPUs (Intel Xeon).", "r²SCAN single point with band energies, 3 runs (24 atoms, 150 k-points, spin-polarised): from 24 s (bands at 9 k-points) to 64 s (bands at 91 k-points) on 16 vCPUs (AMD EPYC), summing to 2.2 min.", "HSEsol single point with band energies (24 atoms, 36 k-points, bands at 5 k-points, spin-polarised): 6.1 min on 16 vCPUs (AMD EPYC).", "Together these used 15 vCPU-hours."]}}